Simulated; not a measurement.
{"formula": "K6MnF12", "space_group": "R-3", "property": "relaxed structure and formation energy", "method": {"name": "r²SCAN+U (U = 1.7 eV on Mn)", "program": "dft", "known_error": "On oxides and halides with a U in our tests, it missed measured formation enthalpies by 0.03 eV per atom and volumes by 1% on average. Its competing phases and elements may have used any of our builds. Put on one zero, their energies agreed within 0.13 meV per atom in nine of ten, but about one magnetic run in fifty ended in another state."}, "notes": ["A learned potential took the relaxation's first steps, and DFT finished it. No distortion of lower symmetry was looked for, except any that an order of spins or orbitals brings, so the crystal may be unstable against one.", "The hull is built from a list of measured and predicted phases of these elements, in the same method. Most of those were relaxed by a learned potential and then loosely by DFT, which in a few left the potential's cell as it was.", "The energies of the metals with a U, and of O₂, F₂ and Cl₂, each have a shift that is fitted to measured formation enthalpies.", "In our tests on fluorides of Cr and Co, the method favoured the metal's higher valence by about 0.2 eV per metal atom, which bears on the energy above the hull.", "The states at the Fermi level are averaged over about 0.1 eV.", "A label such as F1 counts that element's sites, in the structure's order.", "The formation energy is relative to bcc K, Mn's fitted energy and F₂'s fitted energy.", "Our list of phases has no other structure of this formula, so none was compared.", "r²SCAN+U can choose the wrong magnetic order, or give one to a crystal that really has none."], "caution": "Some of these results are doubtful; see the notes after them.", "structure": {"cell": {"a": 10.819, "c": 10.351}, "sites": [["K", "18f", 0.0692, 0.479, 0.322], ["Mn", "3a", 0, 0, 0], ["F", "18f", 0.042, 0.1549, 0.9007], ["F", "18f", 0.075, 0.255, 0.4018]], "relaxed_in": "r²SCAN+U (U = 1.7 eV on Mn)", "before_relaxation": {"source": "a calculated one from the Alexandria database", "space_group": "R-3", "cell": {"a": 11.039, "c": 10.542}, "sites": [["K", "18f", 0.0718, 0.4783, 0.3218], ["Mn", "3a", 0, 0, 0], ["F", "18f", 0.0452, 0.156, 0.9008], ["F", "18f", 0.0708, 0.2533, 0.4014]]}}, "values": {"formation_energy_eV_per_atom": -2.592, "energy_above_hull_meV_per_atom": 68, "band_gap_eV": 0.0, "states_at_fermi_level_per_eV_per_atom": 0.62, "unenhanced_sommerfeld_coefficient_mJ_per_K2_per_mol_of_atoms": 1.46, "density_g_per_cm3": 2.46, "volume_Å3_per_atom": 18.41, "magnetic_order": "ferromagnetic", "kind_of_order_is_decided_in_this_method": true, "net_moment_μB_per_formula_unit": 5.0, "dimensions_of_bonding": 3, "is_polar": false, "nearest_neighbours_Å": {"Mn–F": 1.82, "F–F": 2.33, "K–F": 2.56}, "neighbours": {"K": "7 F at 2.56 to 2.90 Å", "Mn": "6 F at 1.82 Å [MnF₆ octahedron]", "F1": "1 Mn at 1.82 Å and 3 K (1 at 2.75, 1 at 2.77 and 1 at 2.90 Å)", "F2": "1 F at 2.33 Å and 4 K at 2.56 to 2.63 Å"}, "shortest_distances_of_other_pairs_Å": {"K–Mn": 3.82, "K–K": 3.83}, "lowest_mixture_of_other_formulas": [{"formula": "K2MnF6", "space_group": "P6_3mc", "share_of_atoms": 0.474, "formation_energy_eV_per_atom": -2.936, "structure_is_from": "the Materials Project"}, {"formula": "KF2", "space_group": "I4/mmm", "share_of_atoms": 0.316, "formation_energy_eV_per_atom": -2.062, "structure_is_from": "our own calculations"}, {"formula": "KF", "space_group": "Fm-3m", "share_of_atoms": 0.21, "formation_energy_eV_per_atom": -2.939, "structure_is_from": "the Materials Project"}], "energy_above_that_mixture_meV_per_atom": 68}, "notes_on_the_results": {"notes": ["The relaxed crystal is itself among the listed phases, one from Alexandria.", "Occupations of the d shells' natural orbitals, out of 1 for each spin, with U = 1.7 eV on Mn: Mn, majority 0.99 × 3, 0.40 × 2 and minority 0.29 × 2, 0.13 × 3.", "The electrons with a U may settle in several states, and this is the lowest that a search found in this cell.", "Any gap is under 0.05 eV. Its Fermi level lies less than 0.1 eV above a gap of about 1.1 eV, with 1 electron between them for every 19 atoms, and about 0.1 eV below a gap of about 2.2 eV, with 2 holes between them for every 19 atoms.", "The crystal comes out as a metal with its U, which suits insulators: a U favours moments, and an order of charges or orbitals that would open a gap can be missed."]}, "run_times": {"relaxation_and_ground_state": ["The learned potential PET-OMat, first guess at the structure, which DFT may not use (19 atoms): 7 s on 4 vCPUs (AMD EPYC).", "r²SCAN+U single point, 23 runs (spin-polarised): from 6 s (19 atoms, 54 k-points) to 98 s (38 atoms, 64 k-points, light settings) on 16 vCPUs, summing to 9.6 min.", "r²SCAN+U single point, 6 runs (19 atoms, 3×3×3 k-mesh, spin-polarised, light settings): 11 to 33 s each on 4 vCPUs (Intel Xeon), summing to 2.6 min.", "r²SCAN+U search for the lowest filling of the orbitals, 2 runs (19 atoms, 2×2×2 k-mesh, spin-polarised, light settings): 14 to 33 s each on 4 vCPUs (Intel Xeon).", "r²SCAN+U relaxation, 2 runs (spin-polarised, 5 steps): 21 s (38 atoms, 4×4×4 k-mesh) and 33 s (19 atoms, 5×5×5 k-mesh) on 16 vCPUs.", "r²SCAN+U single point (19 atoms, 100 k-points, light settings): 70 s on 4 vCPUs (Intel Xeon).", "r²SCAN+U single point with band energies, 2 runs (19 atoms, 275 k-points, spin-polarised): 31 s (bands at 38 k-points) and 75 s (bands at 136 k-points) on 16 vCPUs (Intel Xeon).", "Together these used 3.6 vCPU-hours."]}}